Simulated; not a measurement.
{"formula": "NaCeP2Se6", "space_group": "P2_1/c", "property": "relaxed structure and ground state", "method": {"name": "revPBE+D3", "program": "dft", "in_general": "The crystal is relaxed with density functional theory in a plane-wave PAW code, using revPBE+D3, with spin. That is revPBE, a GGA functional, with the D3(BJ) correction for dispersion forces. DFT starts from a learned potential's guess (PET-MAD or PET-OMat) where that lies near the starting structure, and from the starting structure too where the guess goes far. A few collinear magnetic orders are tried wherever a moment survives, and the relaxation keeps the starting symmetry unless such an order lowers it. All this is at 0 K, for perfectly ordered crystals, without zero-point energy, spin–orbit coupling or a Hubbard U."}, "notes": ["Ce's 4f electrons are in the valence. Functionals often place such levels poorly, and we haven't tested revPBE+D3 on them."], "caution": "Some of these results are doubtful; see the notes after them.", "values": {"volume_Å3_per_atom": 23.81, "density_g_per_cm3": 4.87, "formation_energy_eV_per_atom": -0.751, "band_gap_eV": 0.28, "least_direct_gap_eV": 0.28, "magnetic_order": "ferromagnetic", "net_spin_moment_μB_per_formula_unit": 1.0, "largest_atomic_spin_moment_μB": 0.98}, "structure": {"cell": {"a": 11.835, "b": 7.529, "c": 11.489, "beta": 111.47}, "sites": [["Na", "4e", 0.1422, 0.1061, 0.3818], ["Ce", "4e", 0.3412, 0.6074, 0.5871], ["P", "4e", 0.1875, 0.612, 0.2467], ["P", "4e", 0.3175, 0.1036, 0.7499], ["Se", "4e", 0.075, 0.4965, 0.3403], ["Se", "4e", 0.1068, 0.7015, 0.0509], ["Se", "4e", 0.1971, 0.2005, 0.1263], ["Se", "4e", 0.308, 0.6735, 0.8524], ["Se", "4e", 0.4063, 0.2039, 0.9435], ["Se", "4e", 0.4502, 0.5255, 0.1812]], "relaxed_in": "revPBE+D3", "starting_structure": "a measured one from the Crystallography Open Database", "before_relaxation": {"space_group": "P2_1/c", "cell": {"a": 12.142, "b": 7.698, "c": 11.74, "beta": 111.55}, "sites": [["Na", "4e", 0.1402, 0.1071, 0.3767], ["Ce", "4e", 0.3431, 0.6059, 0.5885], ["P", "4e", 0.1934, 0.6123, 0.249], ["P", "4e", 0.3186, 0.0991, 0.7478], ["Se", "4e", 0.0863, 0.5017, 0.3432], ["Se", "4e", 0.1132, 0.7015, 0.0594], ["Se", "4e", 0.2031, 0.2074, 0.1269], ["Se", "4e", 0.3101, 0.6794, 0.8541], ["Se", "4e", 0.4062, 0.1951, 0.9365], ["Se", "4e", 0.4485, 0.5257, 0.182]]}}, "measured": ["Measured at an unlisted temperature: a = 12.142 Å, b = 7.698 Å, c = 11.740 Å and β = 111.55° (Aitken et al., Inorganic Chemistry, 2001; COD 4317421). The relaxed volume is 6.7% smaller. In the measured cell, the relaxed fractional coordinates put every atom within 0.14 Å of its measured place."], "notes_on_the_results": {"notes": ["Relaxed NaCeP₂Se₆: space group P2_1/c, 40 atoms in the primitive cell, 23.81 Å³ per atom, 4.87 g/cm³", "Neighbours: Na has 8 Se at 2.98 to 3.39 Å. Ce has 9 Se at 3.01 to 3.48 Å. P1 and P2 have 3 Se at 2.18 to 2.22 Å and 1 P at 2.23 Å. Se1 has 1 P at 2.18 Å, 2 Na at 3.00 and 3.04 Å and 1 Ce at 3.48 Å. Se2 and Se3 have 1 P at 2.18 to 2.20 Å, 1 Ce at 3.01 to 3.02 Å and 2 Na at 3.02 to 3.39 Å. Se4 and Se5 have 1 P at 2.20 to 2.22 Å, 1 Na at 2.98 to 3.27 Å and 2 Ce at 3.06 to 3.25 Å. Se6 has 1 P at 2.22 Å and 2 Ce at 3.06 and 3.07 Å. The shortest Na–P distance is 3.63 Å and Ce–P 3.66 Å.", "Formation energy: −0.751 eV per atom, from bcc Na (space group Im-3m), fcc Ce (space group Fm-3m), black P (space group Cmce; measured enthalpies usually start from red P or else from white P, which lies higher) and trigonal Se (space group P3_121).", "Magnetism: undecided, since the lowest states are too close to rank with confidence. One has opposed spins and no net moment, and the results here are for another, which is ferromagnetic, with a net moment of 1.00 μB per formula unit (μ₀M = 0.049 T). The pairs that Se bridges at over 140° are Ce–Se–Ce at 6.13 Å (153°). The moments within atomic spheres, whose radii are about 0.4 of each atom's shortest bond and so grow with it, are Ce 0.98 μB.", "This is the lowest state found from 14 collinear starts. On the structure relaxed from parallel spins, rougher runs with fewer k-points give the states these energies in meV per Ce, by the share of Ce–Ce pairs that are opposed: none at 5.13 Å, half at 5.66 Å, half at 6.13 Å and none at 7.75 Å, −16.1; all at 5.13 Å, half at 5.66 Å, half at 6.13 Å and all at 7.75 Å, −15.8; parallel, 0; none at 5.13 Å, none at 5.66 Å, none at 6.13 Å and all at 7.75 Å, 0.0; all at 5.13 Å, none at 5.66 Å, all at 6.13 Å and all at 7.75 Å, +0.6. With the full k-points, and relaxed only where that promised a gain, the best other state lies 0.5 meV per Ce higher. The list leaves out further states, from +0.5 up.", "The rougher runs and the final ones disagree by far more than their k-points explain, so they probably reached different fillings of the orbitals. So the differences from parallel spins in the list aren't couplings of the spins and aren't counted as such, and the order is in doubt.", "Band gap (revPBE+D3): 0.28 eV, direct, at a point near k = (0, 0.31, 0). Both edges belong to the majority spin. The valence bands are as high at Γ, to within 0.01 eV. Here k is in the reciprocal axes of the conventional cell."], "on_the_method": {"caveats": ["The rougher runs and the final ones disagree by far more than their k-points explain, so they probably reached different fillings of the orbitals. So the differences from parallel spins in the list aren't couplings of the spins and aren't counted as such, and the order is in doubt."]}}, "run_times": {"this_calculation": ["The learned potential PET-MAD, first guess at the structure, which DFT may not use (40 atoms): 13 s on 4 vCPUs (Intel Xeon).", "revPBE+D3 single point, 15 runs (spin-polarised): from 1.9 min (40 atoms, 16 k-points, light settings) to 42 min (80 atoms, 8 k-points, light settings) on 16 vCPUs, summing to 3.8 h.", "revPBE+D3 single point, 7 runs (spin-polarised): from 1.8 min (80 atoms, 8 k-points, light settings) to 1.9 h (80 atoms, 24 k-points) on 32 vCPUs, summing to 5.1 h.", "revPBE+D3 single point (40 atoms, 18 k-points, light settings): 44 s on 4 vCPUs (AMD EPYC).", "revPBE+D3 relaxation, with its SCF unconverged, 2 runs (spin-polarised): 3.7 min (40 atoms, 24 k-points) and 14 min (80 atoms, 12 k-points) on 16 vCPUs.", "revPBE+D3 relaxation (40 atoms, 24 k-points, spin-polarised, 10 steps): 63 min on 16 vCPUs (AMD EPYC).", "revPBE+D3 relaxation (80 atoms, 12 k-points, spin-polarised, 2 steps): 31 min on 32 vCPUs (AMD EPYC).", "revPBE+D3 single point, with its SCF unconverged, 4 runs (spin-polarised): from 5.3 min (40 atoms, 48 k-points) to 39 min (80 atoms, 24 k-points) on 16 vCPUs, summing to 71 min.", "revPBE+D3 single point with band energies, with its SCF unconverged (40 atoms, 48 k-points, bands at 63 k-points, spin-polarised): 6.2 min on 16 vCPUs (AMD EPYC).", "revPBE+D3 single point with band energies (40 atoms, 48 k-points, bands at 63 k-points, spin-polarised): 11 min on 16 vCPUs (AMD EPYC).", "revPBE+D3 single point with band energies, 2 runs (40 atoms, 48 k-points, spin-polarised): 26 min (bands at 63 k-points) and 47 min (bands at 21 k-points) on 32 vCPUs.", "s-dftd3, D3 dispersion energies at several volumes (40 atoms): 1 s on 4 vCPUs (Intel Xeon).", "Together these used 324 vCPU-hours."]}}